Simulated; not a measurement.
{"formula": "Ca2Al3Si", "space_group": "R-3m", "property": "Bader charges", "method": {"name": "r²SCAN, with Bader's analysis of the density", "program": "our DFT code", "known_error": "In our tests on over 100 crystals, our DFT code's and VASP's mean charges of an element differed by 0.01 e in the median, and by about 0.3 e at most, in perchlorates, where our DFT code's match a calculation with all the electrons."}, "notes": ["A Bader charge is not an oxidation state: in a salt it's usually smaller, and in an alloy it also counts how the atoms share the space.", "Our own script averages the atoms' charges, and gives any maximum of the density on a bond between two like atoms of a non-metal or metalloid to those atoms.", "Electrons between the atoms, as in an electride, count as an atom's unless the density has a maximum there."], "values": {"mean_charges_e": {"Ca": 1.27, "Al": -0.2, "Si": -1.93}, "mean_basin_volumes_Å3": {"Ca": 14.2, "Al": 20.7, "Si": 30.5}}, "structure": {"cell": {"a": 5.505, "c": 13.825}, "sites": [["Ca", "6c", 0, 0, 0.3745], ["Al", "9d", 0.5, 0, 0.5], ["Si", "3a", 0, 0, 0]], "relaxed_in": "r²SCAN", "starting_structure": "a calculated one from the Alexandria database"}, "ground_state": {"method": "r²SCAN", "program": "our DFT code", "energy_above_hull_meV_per_atom": 33, "magnetic_order": "none"}, "run_times": {"this_property": ["Our DFT code, r²SCAN single point with Bader charges (6 atoms, 9×9×9 k-mesh): 11 s on 4 vCPUs (AMD EPYC)."]}}